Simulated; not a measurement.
{"formula": "Sr3GaN3", "space_group": "P6_3/m", "property": "phonon spectrum", "method": {"name": "harmonic phonons by finite displacements in r²SCAN", "program": "The DFT code for the forces and phonopy 4.13 for the interpolation, with our own scripts for the force constants and sums", "known_error": "In our tests of r²SCAN on insulators without moments, the highest optical frequency at Γ, without any longitudinal shift, was typically 1.3% from the measured one (91 crystals) and the entropy at 298 K 1.2% (62), with nine in ten within about 6 and 4%, but one soft polar mode was 30% too low."}, "notes": ["The force constants are from frozen waves at 4 distinct wavevectors, on a superlattice that is at least 10 Å across.", "The LO–TO splitting is from Born charges and ε∞ found by perturbation theory with r²SCAN.", "The optical frequencies at Γ are without the shift of the longitudinal modes.", "The sums over the modes are given whether or not the crystal survives to each temperature, and leave out anharmonicity and thermal expansion.", "An instability between the calculated wavevectors could be missed, as could a weak one to a uniform strain.", "The Debye temperature is that of a Debye spectrum with the same mean frequency, and can lie far from the usual one, which rests on the sound waves.", "The dispersion's lines are in the reciprocal axes of the conventional cell, and run from Γ up to the wave that doubles the primitive cell. A point with * is interpolated, which is least sure for the lowest branches, and can make a real mode imaginary. At ζ = 0 the longitudinal modes have their shift for that direction."], "structure": {"cell": {"a": 7.57, "c": 5.408}, "sites": [["Sr", "6h", 0.358, 0.0719, 0.25], ["Ga", "2c", "1/3", "2/3", 0.25], ["N", "6h", 0.0956, 0.693, 0.25]], "relaxed_in": "r²SCAN", "starting_structure": "a measured one from the Crystallography Open Database"}, "values": {"has_imaginary_modes": false, "highest_frequency_cm-1": 615, "optical_frequencies_at_gamma_cm-1": [104, 106, 106, 119, 119, 120, 120, 132, 132, 134, 135, 139, 139, 146, 161, 173, 176, 208, 208, 210, 210, 242, 242, 270, 270, 279, 299, 327, 335, 379, 379, 415, 415, 548, 548, 567, 567, 589, 593], "highest_longitudinal_frequency_at_gamma_cm-1": 615, "frequencies_at_zone_boundary_cm-1": {"M": [56, 72, 73, 79, 93, 101, 106, 115, 117, 119, 128, 131, 137, 142, 146, 153, 161, 163, 165, 171, 201, 211, 216, 218, 236, 238, 254, 273, 310, 315, 323, 323, 381, 416, 422, 437, 544, 547, 567, 596, 606, 609], "A": [78, 78, 78, 78, 102, 102, 102, 102, 124, 124, 135, 135, 143, 143, 147, 147, 147, 147, 183, 183, 215, 215, 215, 215, 287, 287, 287, 287, 315, 315, 387, 387, 410, 410, 410, 410, 552, 552, 552, 552, 592, 592], "L": [88, 88, 92, 92, 98, 98, 111, 111, 113, 113, 119, 119, 136, 136, 149, 149, 163, 163, 188, 188, 208, 208, 211, 211, 289, 289, 309, 309, 323, 323, 335, 335, 416, 416, 431, 431, 551, 551, 560, 560, 601, 601]}, "dispersion_cm-1": {"(ζ, 0, 0)": {"ζ = 0": [0, 0, 0, 104, 106, 106, 119, 119, 120, 120, 132, 132, 134, 135, 139, 141, 146, 161, 173, 176, 208, 208, 210, 233, 242, 242, 270, 270, 279, 299, 327, 335, 379, 415, 415, 450, 548, 548, 567, 589, 593, 615], "ζ = 1/4*": [37, 37, 62, 89, 103, 108, 110, 111, 117, 123, 129, 129, 136, 139, 143, 151, 154, 159, 170, 173, 204, 210, 214, 227, 239, 241, 257, 271, 296, 306, 326, 331, 380, 415, 418, 446, 545, 548, 567, 593, 599, 614], "ζ = 1/2": [56, 72, 73, 79, 93, 101, 106, 115, 117, 119, 128, 131, 137, 142, 146, 153, 161, 163, 165, 171, 201, 211, 216, 218, 236, 238, 254, 273, 310, 315, 323, 323, 381, 416, 422, 437, 544, 547, 567, 596, 606, 609]}, "(ζ, ζ, 0)": {"ζ = 0": [0, 0, 0, 104, 106, 106, 119, 119, 120, 120, 132, 132, 134, 135, 139, 141, 146, 161, 173, 176, 208, 208, 210, 233, 242, 242, 270, 270, 279, 299, 327, 335, 379, 415, 415, 450, 548, 548, 567, 589, 593, 615], "ζ = 1/3*": [69, 69, 80, 80, 82, 89, 111, 117, 117, 120, 134, 134, 136, 136, 144, 155, 161, 161, 167, 167, 205, 214, 214, 217, 234, 244, 244, 277, 317, 317, 320, 320, 383, 413, 430, 430, 540, 560, 560, 600, 606, 606], "ζ = 1/2": [56, 72, 73, 79, 93, 101, 106, 115, 117, 119, 128, 131, 137, 142, 146, 153, 161, 163, 165, 171, 201, 211, 216, 218, 236, 238, 254, 273, 310, 315, 323, 323, 381, 416, 422, 437, 544, 547, 567, 596, 606, 609]}, "(0, 0, ζ)": {"ζ = 0": [0, 0, 0, 104, 106, 106, 119, 119, 120, 120, 132, 132, 134, 135, 139, 139, 161, 173, 173, 176, 208, 208, 210, 210, 242, 242, 270, 270, 299, 327, 335, 379, 379, 406, 415, 415, 548, 548, 567, 567, 589, 593], "ζ = 1/4*": [42, 42, 79, 98, 98, 108, 109, 109, 111, 111, 138, 141, 141, 142, 146, 146, 146, 165, 177, 181, 211, 211, 212, 212, 265, 265, 281, 281, 304, 324, 355, 391, 391, 404, 415, 415, 547, 547, 561, 561, 590, 593], "ζ = 1/2": [78, 78, 78, 78, 102, 102, 102, 102, 124, 124, 135, 135, 143, 143, 147, 147, 147, 147, 183, 183, 215, 215, 215, 215, 287, 287, 287, 287, 315, 315, 387, 387, 410, 410, 410, 410, 552, 552, 552, 552, 592, 592]}}, "density_of_states": {"bin_width_cm-1": 40, "percent_of_modes": [0, 5, 18, 17, 7, 10, 5, 8, 6, 2, 8, 0, 0, 6, 5, 3]}, "mean_frequency_cm-1": 257, "mean_frequency_by_element_cm-1": {"Sr": 135, "Ga": 215, "N": 394}, "debye_temperature_of_the_mean_frequency_K": 494, "widest_gap_cm-1": 90, "branch_groups": [{"branches": 20, "range_cm-1": [0, 188], "kinetic_energy_percent": {"Sr": 79, "Ga": 16}}, {"branches": 16, "range_cm-1": [201, 450], "kinetic_energy_percent": {"N": 74, "Ga": 13, "Sr": 13}}, {"branches": 6, "range_cm-1": [540, 615], "kinetic_energy_percent": {"N": 89, "Ga": 11}}], "zero_point_energy_meV_per_atom": 47.9, "vibrational_free_energy_meV_per_atom": {"50 K": 48, "100 K": 45, "200 K": 31, "298 K": 8, "600 K": -103, "1000 K": -307}, "vibrational_entropy_J_per_K_mol_atoms": {"50 K": 2.2, "100 K": 8.0, "200 K": 18.6, "298 K": 26.6, "600 K": 42.6, "1000 K": 55.0}, "isochoric_heat_capacity_J_per_K_mol_atoms": {"50 K": 5.1, "100 K": 11.8, "200 K": 18.5, "298 K": 21.4, "600 K": 23.9, "1000 K": 24.6}, "isochoric_specific_heat_at_298_K_J_per_g_K": 0.399, "mean_on_site_force_constant_N_per_m": {"Sr": 108, "Ga": 269, "N": 144}, "rms_displacement_along_one_axis_at_298_K_Å": {"Sr": 0.085, "Ga": 0.077, "N": 0.09}, "rms_displacement_along_one_axis_at_0_K_Å": {"Sr": 0.04, "Ga": 0.039, "N": 0.061}, "rms_displacement_by_axis_at_298_K_Å": {"Sr": {"c": 0.085, "perpendicular to c": 0.086}, "Ga": {"c": 0.082, "perpendicular to c": 0.075}, "N": {"c": 0.098, "perpendicular to c": 0.086}}}, "ground_state": {"method": "r²SCAN", "program": "dft", "energy_above_hull_meV_per_atom": 0, "magnetic_order": "none"}, "notes_on_the_results": {"notes": ["The zone's boundary is listed only where a wave doubles the cell. The softest mode there has 77% of its kinetic energy on Sr and 14% on Ga, and moves the atoms mostly perpendicular to c. Sr moves furthest.", "The remaining notes are on the crystal's structure and ground state.", "At its size, the gap in r²SCAN is typically 20 to 40% too narrow, by our tests, and can be under half the real one."]}, "run_times": {"this_property": ["r²SCAN single point (14 atoms, 288 k-points): 24 s on 4 vCPUs (AMD EPYC).", "r²SCAN single point, 39 runs: from 20 s (14 atoms, 288 k-points) to 70 s (28 atoms, 144 k-points) on 16 vCPUs (AMD EPYC), summing to 32 min.", "r²SCAN DFPT permittivity and Born charges with their ground state (14 atoms, 96 k-points, further k-points of its own for the field's response): 57 s on 4 vCPUs (AMD EPYC 9R45).", "phonopy, phonon spectrum and thermal properties from given force constants (14 atoms): 3 s on 4 vCPUs (AMD EPYC).", "phonopy, phonon density of states from given force constants (14 atoms): 3 s on 4 vCPUs (AMD EPYC).", "phonopy, phonon dispersion from given force constants (14 atoms): 2 s on 4 vCPUs (AMD EPYC).", "Together these used 8.5 vCPU-hours."]}}